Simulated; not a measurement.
{"formula": "Fe3P", "space_group": "I-4", "property": "relaxed structure and ground state", "method": {"name": "LAK", "program": "VASP 6.6.1", "in_general": "The crystal is relaxed with density functional theory in VASP, a plane-wave PAW code, using LAK, a meta-GGA functional, with spin. DFT starts from a learned potential's guess (PET-MAD or PET-OMat) where that lies near the starting structure, and from the starting structure too where the guess goes far. A few collinear magnetic orders are tried wherever a moment survives, and the relaxation keeps the starting symmetry unless such an order lowers it. All this is at 0 K, for perfectly ordered crystals, without zero-point energy, spin–orbit coupling, a Hubbard U or long-range dispersion forces. VASP gives the energies, forces and stresses, and our own optimiser moves the atoms and the cell, with the stress corrected for the finite cutoff."}, "structure": {"cell": {"a": 9.259, "c": 4.713}, "sites": [["Fe", "8g", 0.0414, 0.1419, 0.2401], ["Fe", "8g", 0.0801, 0.6065, 0.0144], ["Fe", "8g", 0.1603, 0.7189, 0.4926], ["P", "8g", 0.0543, 0.2066, 0.744]], "relaxed_in": "LAK", "starting_structure": "a calculated one from the Materials Project", "before_relaxation": {"space_group": "I-4", "cell": {"a": 9.099, "c": 4.389}, "sites": [["Fe", "8g", 0.0269, 0.1384, 0.2481], ["Fe", "8g", 0.0817, 0.6032, 0.0112], ["Fe", "8g", 0.1709, 0.717, 0.4893], ["P", "8g", 0.0425, 0.2062, 0.7467]]}}, "values": {"volume_Å3_per_atom": 12.63, "density_g_per_cm3": 6.53, "formation_energy_eV_per_atom": -0.156, "band_gap_eV": 0.0, "magnetic_order": "ferromagnetic", "net_spin_moment_μB_per_formula_unit": 8.49, "largest_atomic_spin_moment_μB": 3.12}, "notes_on_the_results": {"notes": ["Relaxed Fe₃P: space group I-4, 16 atoms in the primitive cell, 12.63 Å³ per atom, 6.53 g/cm³", "Neighbours: Fe1 has 4 P at 2.38 to 2.45 Å and 8 Fe at 2.56 to 2.98 Å. Fe2 has 2 P at 2.37 and 2.48 Å and 12 Fe at 2.47 to 3.04 Å. Fe3 has 3 P (1 at 2.32, 1 at 2.41 and 1 at 2.42 Å) and 10 Fe at 2.56 to 2.94 Å. P has 9 Fe at 2.32 to 2.48 Å.", "Formation energy: −0.156 eV per atom, from ferromagnetic bcc Fe (space group Im-3m) and black P (space group Cmce; measured enthalpies usually start from red P or else from white P, which lies higher).", "Magnetism: ferromagnetic, with a net moment of 8.49 μB per formula unit (μ₀M = 1.959 T). The moments within atomic spheres, whose radii are about 0.4 of each atom's shortest bond and so grow with it, are Fe1 2.96, Fe2 3.12, Fe3 2.87 μB.", "This is the lowest state found from 24 collinear starts. On the structure relaxed from parallel spins, rougher runs with fewer k-points give the states these energies in meV per Fe, by the share of pairs that are opposed: parallel, 0; half of Fe1–Fe3 at 2.56 Å, none of Fe2–Fe3 at 2.59 Å, none of Fe1–Fe3 at 2.70 Å and none of Fe2–Fe3 at 2.78 Å, +94; none of Fe1–Fe3 at 2.56 Å, none of Fe2–Fe3 at 2.59 Å, all of Fe1–Fe3 at 2.70 Å and half of Fe2–Fe3 at 2.78 Å, +179. With each relaxed and with the full k-points, the best other state lies 59 meV per Fe higher. The list leaves out further states, from +192 up.", "Band gap (LAK): none, so it is a metal. The density of states at the Fermi level, averaged over about 0.1 eV, is 0.53 per eV per atom. Its spin polarisation is 36%, in favour of the minority spin."]}, "run_times": {"this_calculation": ["VASP, LAK single point, 2 runs (16 atoms, light settings): 8.4 min (24 k-points, spin-polarised) and 14 min (160 k-points) on 4 vCPUs.", "VASP, LAK single point, 25 runs (spin-polarised): from 5.5 min (16 atoms, 160 k-points, light settings) to 72 min (32 atoms, 160 k-points) on 16 vCPUs, summing to 10 h.", "The learned potential PET-OMat, finite-difference Hessian to precondition DFT's relaxation, 6 runs: from 7 s to 17 s (both of those: 16 atoms) on 4 vCPUs (AMD EPYC), summing to 77 s.", "VASP, LAK relaxation, 2 runs (16 atoms, 160 k-points, spin-polarised): 29 min (4 steps) and 65 min (9 steps) on 16 vCPUs (AMD EPYC).", "VASP, LAK relaxation, 4 runs (spin-polarised): from 35 min (16 atoms, 320 k-points, 5 steps) to 96 min (32 atoms, 72 k-points, 9 steps) on 32 vCPUs, summing to 4.7 h.", "VASP, LAK single point with band energies (16 atoms, 320 k-points, bands at 101 k-points, spin-polarised): 22 min on 32 vCPUs (Intel Xeon).", "Together these used 347 vCPU-hours."]}}